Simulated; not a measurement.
{"formula": "Ni3S8", "space_group": "R-3", "property": "a calculation that gave no result", "of": {"calculation": "magnetocrystalline anisotropy", "settings": {"functional": "r2SCAN", "self-consistent": false}}, "method": {"name": "magnetocrystalline anisotropy, for the crystal as relaxed in r²SCAN", "program": "dft"}, "notes": ["The remaining notes are on the crystal's structure and ground state.", "Without a U, r²SCAN can turn an insulating sulfide or selenide with moments into a metal, as r²SCAN did GaV₄S₈ in our tests, though most such metals had no gap in HSE06 either.", "r²SCAN can give a metal moments that are too large, or that the real one lacks, and can choose the wrong order."], "caution": "The crystal's structure or ground state is in some doubt; see the notes after the results.", "structure": {"cell": {"a": 8.011, "c": 9.628}, "sites": [["Ni", "9d", 0.5, 0, 0.5], ["S", "6c", 0, 0, 0.1074], ["S", "18f", 0.0283, 0.267, 0.3678]], "relaxed_in": "r²SCAN", "starting_structure": "a calculated one from the Alexandria database"}, "ground_state": {"method": "r²SCAN", "program": "dft", "energy_above_hull_meV_per_atom": 55, "magnetic_order": "ferrimagnetic", "kind_of_order_is_decided_in_this_method": false}, "notes_on_the_results": {"notes": ["The anisotropy is not settled, since the spins' response to spin–orbit coupling comes out unstable. An unstable response may be the method's fault, or the calculated collinear order may be no minimum.", "The remaining notes are on the crystal's structure and ground state.", "The magnetic order is undecided, since most of the net moment is that of Ni spins, alone or in chains or layers, on which the other spins' couplings largely cancel, and no order was obtained that differs only in that these alternate.", "In its magnetic order, a distortion strains the crystal by up to 0.3% and shifts atoms by up to 0.01 Å, which is averaged out in the structure that is given."]}, "run_times": {"this_calculation": ["r²SCAN single point with force-theorem magnetic anisotropy, stopped by an error, 3 runs (11 atoms, 224 k-points, spin-polarised): 65 s to 3.3 min each on 16 vCPUs (AMD EPYC), summing to 5.9 min."]}}